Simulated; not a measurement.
{"formula": "C8H8Cl4N4Zn", "space_group": "Cmcm", "property": "band gap", "method": {"name": "HSE06, without phonons or spin–orbit coupling, but for the values that name the coupling", "program": "dft", "known_error": ""}, "notes": ["Coordinates of k are in the reciprocal axes of the conventional cell."], "structure": {"cell": {"a": 8.635, "b": 9.153, "c": 14.969}, "sites": [["Zn", "4c", 0, 0.2007, 0.25], ["C", "8e", 0.1703, 0, 0], ["C", "8f", 0, 0.2823, 0.6314], ["C", "16h", 0.082, 0.099, 0.5477], ["N", "16h", 0.1257, 0.2155, 0.6007], ["H", "8e", 0.2955, 0, 0], ["H", "8f", 0, 0.3785, 0.6728], ["H", "16h", 0.2365, 0.2404, 0.619], ["Cl", "8f", 0, 0.3358, 0.1211], ["Cl", "8g", 0.2153, 0.0628, 0.25]], "relaxed_in": "r²SCAN+rVV10", "starting_structure": "a measured one from the Crystallography Open Database"}, "values": {"band_gap_eV": 4.0, "gap_type": "indirect", "valence_top_at": "Γ", "conduction_bottom_at": "zone-boundary point k = (0.5, 0.5, 0)", "least_direct_gap_eV": 4.07, "least_direct_gap_at": "Γ", "band_gap_with_spin_orbit_eV": 4.0}, "ground_state": {"method": "r²SCAN+rVV10", "program": "dft", "energy_above_hull_meV_per_atom": 122, "band_gap_eV": 3.26, "magnetic_order": "none"}, "notes_on_the_results": {"notes": ["Spin–orbit coupling doesn't change the gap in r²SCAN on this structure, and so is taken not to change HSE06's."]}, "run_times": {"this_property": ["HSE06 single point with band energies (50 atoms, 16 k-points, bands at 5 k-points): 61 s on 16 vCPUs (Intel Xeon).", "r²SCAN single point (50 atoms, 16 k-points): 20 s on 4 vCPUs (Intel Xeon).", "r²SCAN single point (50 atoms, 72 k-points): 12 s on 16 vCPUs (AMD EPYC).", "r²SCAN single point with band energies, 3 runs (50 atoms, 16 k-points): from 5 s (bands at 7 k-points) to 16 s (bands at 42 k-points) on 16 vCPUs, summing to 36 s.", "r²SCAN+SOC single point with band energies (50 atoms, 16 k-points, with a search for the band edges over many further k-points): 26 s on 16 vCPUs (Intel Xeon).", "Together these used 37 vCPU-minutes.", "Of these, the runs added for a study of the band edges with spin–orbit coupling (methods run: r²SCAN, r²SCAN+SOC) used 21 vCPU-minutes.", "A calculation may also rest on runs that weren't added for it."]}}